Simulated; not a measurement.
{"formula": "C4H10INO", "space_group": "P2_1/c", "property": "Bader charges", "method": {"name": "r²SCAN+rVV10, with Bader's analysis of the density", "program": "our DFT code", "known_error": "In our tests on over 100 crystals, our DFT code's and VASP's mean charges of an element differed by 0.01 e in the median, and by about 0.3 e at most, in perchlorates, where our DFT code's match a calculation with all the electrons."}, "notes": ["Sites are numbered by element in the order of the structure's list, and are given only where an element's atoms differ by 0.05 e or more.", "A Bader charge is not an oxidation state: in a salt it's usually smaller, and in an alloy it also counts how the atoms share the space.", "Our own script averages the atoms' charges, and gives any maximum of the density on a bond between two like atoms of a non-metal or metalloid to those atoms.", "The values leave out spin–orbit coupling.", "The remaining notes are on the crystal's structure and ground state.", "In a crystal of molecules, the gap in r²SCAN+rVV10 was typically 35 to 45% narrower than by G₀W₀ in our tests.", "With spin–orbit coupling a gap in r²SCAN+rVV10 is usually too narrow, so it needn't be nearer the real one than the gap without."], "structure": {"cell": {"a": 6.559, "b": 10.285, "c": 10.058, "beta": 98.92}, "sites": [["C", "4e", 0.1749, 0.0245, 0.1953], ["C", "4e", 0.178, 0.7153, 0.7167], ["C", "4e", 0.2984, 0.0074, 0.0815], ["C", "4e", 0.3019, 0.7188, 0.6021], ["H", "4e", 0.0098, 0.0281, 0.158], ["H", "4e", 0.0131, 0.7226, 0.6791], ["H", "4e", 0.1111, 0.5813, 0.8585], ["H", "4e", 0.2208, 0.1124, 0.2528], ["H", "4e", 0.2236, 0.7072, 0.2894], ["H", "4e", 0.2609, 0.0859, 0.009], ["H", "4e", 0.2657, 0.6916, 0.0458], ["H", "4e", 0.3621, 0.5849, 0.8405], ["H", "4e", 0.4644, 0.0117, 0.1201], ["H", "4e", 0.4682, 0.7174, 0.64], ["O", "4e", 0.2495, 0.6124, 0.5128], ["N", "4e", 0.2118, 0.5884, 0.7891], ["I", "4e", 0.2568, 0.1169, 0.5859]], "relaxed_in": "r²SCAN+rVV10", "starting_structure": "a measured one from the Crystallography Open Database"}, "values": {"mean_charges_e": {"C": 0.38, "H": 0.14, "O": -1.12, "N": -1.11, "I": -0.72}, "charges_of_unlike_sites_e": {"C1": 0.26, "C2": 0.26, "C3": 0.5, "C4": 0.5, "H1": 0.08, "H2": 0.07, "H3": 0.46, "H4": 0.08, "H5": 0.09, "H6": 0.06, "H7": 0.05, "H8": 0.45, "H9": 0.04, "H10": 0.04}, "mean_basin_volumes_Å3": {"C": 7.8, "H": 5.8, "O": 13.9, "N": 10.2, "I": 54.1}}, "ground_state": {"method": "r²SCAN+rVV10", "program": "our DFT code", "energy_above_hull_meV_per_atom": 148, "magnetic_order": "none"}, "notes_on_the_results": {"notes": ["The remaining notes are on the crystal's structure and ground state.", "Its volume ends 5% smaller than in the measured structure from which it began. The calculation leaves out thermal and zero-point expansion."]}, "run_times": {"this_property": ["Our DFT code, r²SCAN+rVV10 single point with Bader charges (68 atoms, 60 k-points): 25 s on 16 vCPUs (AMD EPYC)."]}}